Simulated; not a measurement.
{"formula": "PaZrI6", "space_group": "P-31m", "property": "Bader charges", "method": {"name": "r²SCAN+rVV10, with Bader's analysis of the density", "program": "our DFT code", "known_error": "In our tests on over 100 crystals, our DFT code's and VASP's mean charges of an element differed by 0.01 e in the median, and by about 0.3 e at most, in perchlorates, where our DFT code's match a calculation with all the electrons."}, "notes": ["A Bader charge is not an oxidation state: in a salt it's usually smaller, and in an alloy it also counts how the atoms share the space.", "Our own script averages the atoms' charges, and gives any maximum of the density on a bond between two like atoms of a non-metal or metalloid to those atoms.", "The values leave out spin–orbit coupling.", "The remaining notes are on the crystal's structure and ground state.", "Few compounds of Pa have been made, so a missing competing phase is likelier than usual.", "A partly filled 5f shell has several states in r²SCAN, and a calculation can end in one that is up to 0.1 eV per atom above the lowest, with another gap and another ranking of the magnetic orders.", "r²SCAN puts the filled 5f levels of protactinium too high and the empty ones too low, so the real gap may be much wider than r²SCAN's, as it was by 1.5 to 2 eV in our tests of three dioxides.", "With spin–orbit coupling a gap in r²SCAN+rVV10 is usually too narrow, so it needn't be nearer the real one than the gap without.", "r²SCAN+rVV10 can choose the wrong magnetic order, or give one to a crystal that really has none."], "caution": "The crystal's structure or ground state is in some doubt; see the notes after the results.", "structure": {"cell": {"a": 7.405, "c": 6.937}, "sites": [["Pa", "1a", 0, 0, 0], ["Zr", "1b", 0, 0, 0.5], ["I", "6k", 0.3313, 0, 0.2668]], "relaxed_in": "r²SCAN+rVV10", "starting_structure": "a calculated one from the Alexandria database"}, "values": {"mean_charges_e": {"Pa": 1.83, "Zr": 1.58, "I": -0.57}, "mean_basin_volumes_Å3": {"Pa": 23.2, "Zr": 16.0, "I": 47.9}}, "ground_state": {"method": "r²SCAN+rVV10", "program": "our DFT code", "energy_above_hull_meV_per_atom": 0, "magnetic_order": "antiferromagnetic"}, "notes_on_the_results": {"notes": ["The remaining notes are on the crystal's structure and ground state.", "The crystal's relaxation began in space group C2/m with 8 atoms in the primitive cell, and ended within 0.03 Å of the higher symmetry of space group P-31m.", "The ground state's moments on protactinium are the spins alone, without the orbital moments that spin–orbit coupling brings. The real moments on protactinium, and their order, may be quite different, or they may vanish."]}, "run_times": {"this_property": ["Our DFT code, r²SCAN+rVV10 single point with Bader charges (16 atoms, 75 k-points, spin-polarised): 1.9 min on 16 vCPUs (Intel Xeon)."]}}